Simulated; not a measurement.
{"formula": "Ni5P4", "space_group": "P6_3mc", "property": "Bader charges", "method": {"name": "r²SCAN, with Bader's analysis of the density", "program": "our DFT code", "known_error": "In our tests on over 100 crystals, our DFT code's and VASP's mean charges of an element differed by 0.01 e in the median, and by about 0.3 e at most, in perchlorates, where our DFT code's match a calculation with all the electrons."}, "notes": ["Sites are numbered by element in the order of the structure's list, and are given only where an element's atoms differ by 0.05 e or more.", "A Bader charge is not an oxidation state: in a salt it's usually smaller, and in an alloy it also counts how the atoms share the space.", "Our own script averages the atoms' charges, and gives any maximum of the density on a bond between two like atoms of a non-metal or metalloid to those atoms.", "Electrons between the atoms, as in an electride, count as an atom's unless the density has a maximum there."], "values": {"mean_charges_e": {"Ni": 0.18, "P": -0.23}, "charges_of_unlike_sites_e": {"Ni1": 0.08, "Ni2": 0.16, "Ni3": 0.21, "Ni4": 0.21, "P1": -0.07, "P2": -0.47, "P3": -0.15, "P4": -0.28}, "mean_basin_volumes_Å3": {"Ni": 10.2, "P": 14.1}}, "structure": {"cell": {"a": 6.737, "c": 10.914}, "sites": [["Ni", "2a", 0, 0, 0], ["Ni", "6c", 0.2068, 0.7932, 0.0394], ["Ni", "6c", 0.46, 0.54, 0.6805], ["Ni", "6c", 0.4628, 0.5372, 0.3903], ["P", "2a", 0, 0, 0.3011], ["P", "2b", "1/3", "2/3", 0.86], ["P", "6c", 0.1792, 0.8208, 0.2435], ["P", "6c", 0.1813, 0.8187, 0.5324]], "relaxed_in": "r²SCAN", "starting_structure": "a measured one from the Crystallography Open Database"}, "ground_state": {"method": "r²SCAN", "program": "our DFT code", "energy_above_hull_meV_per_atom": 0, "magnetic_order": "none"}, "run_times": {"this_property": ["Our DFT code, r²SCAN single point with Bader charges (36 atoms, 320 k-points): 93 s on 16 vCPUs (AMD EPYC)."]}}